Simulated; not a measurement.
{"step": "Hf(NH)F4* → HfF4* + NH*", "face": "HfN(100)", "about": "Part of a network of reactions for the thermal atomic layer deposition of HfN on itself. The slab was cut from the crystal at rev-vdW-DF2's lattice (a = 4.529 Å), and is 6.9 Å thick, with its lowest 50% of atoms held and Hf and N outermost. In rev-vdW-DF2 it had the lowest surface energy of 6 endings with the film's own formula, of 6 low-index faces that aren't polar, each in its smallest cell. In rev-vdW-DF2's tests of this slab with Cl, CO and an adatom, a finer k-mesh than the energies' moved an energy of adsorption by up to 0.02 eV (1.1%), a wider cell (where the site was the same) by 0.01 eV (0.6%), and more held layers by 0.07 eV (3.0%), where the percentages are of those energies' mean size. Its low work function can bring the program's warning of density in the vacuum, but 7.5 Å more vacuum moved the energies of NH₃, NH₂ and Br by at most 0.001 eV (0.1% of their binding). Vibrations are taken on a rigid slab, so by the reduced mass the stretch of a bond to one of its N, other than H's, can be a quarter or more too low.", "method": "Plane-wave PAW DFT in our DFT code. rev-vdW-DF2 made the structures and vibrations, from starts that learned potentials proposed, and r²SCAN+rVV10, optB88-vdW and RPBE are single points on those structures. optB88-vdW is close kin to rev-vdW-DF2, so their agreement shows little, and RPBE has no dispersion, so it binds large fragments too weakly. A star marks what is adsorbed. Each fragment is alone in its cell on a clean face, where a film that grows is crowded and rough. Energies are electronic, with no zero-point energy unless they say so. The slab is Hf40N40, with its lowest 40 atoms held, in a cell of 1.03 nm² by 25 Å, with a dipole correction. Its k-mesh is 2×2 shifted for structures and 3×3 for energies, which are extrapolated from a Gaussian smearing of 0.2 eV. Each energy had a search for lower electronic states. rev-vdW-DF2's also tested for a magnet, and the other methods have spin only where it found one. Wavenumbers are with the slab held still, so by the reduced mass the stretch of a bond to one of its atoms is too low, by up to about half where that atom is much the lighter. Reactants and products are each at their lowest found, and apart, from runs that aren't among those timed here. For a metal complex that any cycle doses, a whole silane, H2, O2, O3 and N2O, that is only among the forms in which it lands from the gas. Atoms count as bonded within 1.22 times the sum of their covalent radii plus 0.1 Å, and hollows of different stacking aren't told apart.", "search": "The learned potential PET-MAD began 18 scans and 40 guesses with the bonds half made, and refined the lowest, which it also tried at 24 other places. Another learned potential climbed from 32 copies of the lowest tops. DFT tried 1 of the lowest paths, and a lower one may exist. Moves between sites and conformers are taken to be faster than the step. One calculator jumped between all these structures, which is the likely cause of any warning on its trajectory's energy.", "known_errors": ["Against 15 barriers of small molecules on Ru, Rh, Ir and NiAl, derived from measurements (three are those of functionals that match molecular beams, one of them RPBE), the mean absolute error was 0.41 eV (46% of the mean size) in rev-vdW-DF2, 0.50 (55%) in r²SCAN+rVV10, 0.35 (39%) in optB88-vdW and 0.16 (18%) in RPBE. On average rev-vdW-DF2 put the 7 from the gas 0.56 eV (77%) too low, the 5 splittings on the surface 0.29 eV (31%) too low and the 3 recombinations 0.28 eV (22%) too high. In rev-vdW-DF2, 29 differences between them of over 0.2 eV (0.87 on average) were 58% off, and 86% had the right sign. So rev-vdW-DF2 missed our pass mark (0.2 eV and 25%, with differences under 50% off and 85% right in sign). RPBE met it. Trends between faces are barely tested. No measured case had a halogen, a precursor or a large ligand, or was on Mo or a silicide.", "In all 26 whole reactions that were checked against tabulated enthalpies (of metal halides, carbonyls and RuO₄), all four methods put the way from the gaseous precursor to the film too far uphill, by a mean 1.6 to 1.9 eV a molecule (47% to 57% of the mean size). Their spread doesn't show this error, and how it's shared among the steps is unknown.", "A random 162 steps were searched again on PET-MAD alone, about three times as hard and from another seed. In rev-vdW-DF2 its top was over 0.1 eV lower (about 14% of a typical barrier) in 24, and that much higher in 11. Only 10 of the lower ones were converged saddles that lead to the products, and those were at most 0.5 eV lower.", "As a test of the program alone, VASP made r²SCAN+rVV10 single points on the same structures for 1099 steps of smaller fragments without spin. Its barriers differed from our DFT code's by a mean 0.004 eV (0.6% of their mean size), and by at most 0.03."], "outcome": "The top is a saddle that was converged on DFT's forces, with a negative curvature along its mode. DFT relaxations from its two sides gave the structures before and after it. Those could stop at 0.05 eV/Å, so either may be a shelf and no true minimum.", "top_above_the_reactants_eV": {"rev-vdW-DF2": 2.34, "r²SCAN+rVV10": 2.5, "optB88-vdW": 2.34, "RPBE": 2.41, "range": "0.16 eV, 7% of their mean size (0.16 eV without RPBE)"}, "reaction_energy_eV": {"rev-vdW-DF2": 2.0, "r²SCAN+rVV10": 2.03, "optB88-vdW": 1.92, "RPBE": 1.78, "range": "0.25 eV, 13% of their mean size (0.11 eV without RPBE)", "signs": "agree"}, "rates": {"about": "By transition-state theory, at kT/h over the highest in free energy of the top and the two sides, with no tunnelling, diffusion or count of equivalent paths. Where two fragments meet, a constant is per site, and is to be multiplied by both coverages. The adsorbate's atoms vibrate harmonically on a rigid slab, with imaginary modes and those under 50 cm⁻¹ raised to that, which understates the entropy of what is loosely bound.", "°C": [200, 300, 400], "forward": {"rev-vdW-DF2_zero_point_change_to_the_top_eV": -0.02, "rev-vdW-DF2_prefactor_over_the_top_at_300_°C_per_s": "5.5e+12", "log10_rate_constant_per_s": {"rev-vdW-DF2": [-12.0, -7.6, -4.6], "r²SCAN+rVV10": [-13.6, -9.0, -5.8], "optB88-vdW": [-11.9, -7.6, -4.6], "RPBE": [-12.7, -8.3, -5.1], "range": [1.7, 1.4, 1.2], "range_without_RPBE": [1.7, 1.4, 1.2]}}, "backward": {"rev-vdW-DF2_zero_point_change_to_the_top_eV": -0.01, "rev-vdW-DF2_prefactor_over_the_top_at_300_°C_per_s": "1.4e+12", "log10_rate_constant_per_s": {"rev-vdW-DF2": [8.6, 9.2, 9.6], "r²SCAN+rVV10": [7.3, 8.2, 8.7], "optB88-vdW": [7.8, 8.6, 9.1], "RPBE": [5.5, 6.7, 7.5], "range": [3.1, 2.5, 2.1], "range_without_RPBE": [1.3, 1.0, 0.9]}}}, "in_rev-vdW-DF2": {"apart": {"Hf(NH)F4*": "Hf to 4 Hf and 1 N; F to 1 Hf (×3); N to 1 Hf", "HfF4*": "Hf to 4 Hf and 1 N; F to 1 Hf (×3)", "NH*": "N to 1 Hf"}, "along_the_path": {"before": {"eV_against_the_top_on_the_structures_mesh": -2.34, "parting_Hf1–N6_Å": 2.0, "bonded": "Hf to 4 Hf and 1 N; F to 1 Hf (×3); N to 1 Hf"}, "top": {"eV_against_the_top_on_the_structures_mesh": 0.0, "parting_Hf1–N6_Å": 3.02, "bonded": "Hf to 4 Hf and 1 N; F to 1 Hf (×3); N to 2 Hf"}, "after": {"eV_against_the_top_on_the_structures_mesh": -0.06, "parting_Hf1–N6_Å": 3.53, "bonded": "Hf to 4 Hf and 1 N; F to 1 Hf (×3); N to 2 Hf"}}, "at_the_top": {"bonds_to_the_slab_Å": {"Hf1–N(s)": [2.26], "Hf1–Hf(s)": [3.04, 3.27, 3.35, 3.45], "F2–Hf(s)": [2.21], "F4–Hf(s)": [2.18], "F5–Hf(s)": [2.19], "N6–Hf(s)": [2.13, 2.3]}, "own_bonds_Å": {"Hf1–F2": 2.11, "Hf1–F3": 1.92, "Hf1–F4": 2.09, "Hf1–F5": 2.05, "N6–H7": 1.03}, "bader_charge_e": -1.69, "bader_charges_e": {"Hf1": 2.38, "F2": -0.76, "F3": -0.7, "F4": -0.77, "F5": -0.76, "N6": -1.38, "H7": 0.3}, "work_function_eV": {"clean": 2.87, "with_it": 4.07}, "d_band_centre_of_the_bonded_atoms_when_clean_eV": 1.44, "largest_move_of_a_slab_atom_Å": 0.34, "wavenumbers_cm-1": "100i 64 82 99 116 138 145 176 228 285 290 314 340 376 401 437 488 563 608 788 3286", "structure_Å": "Hf1 0.00 0.00 2.27; F2 -0.98 -1.86 2.13; F3 0.15 0.75 4.03; F4 -1.98 0.66 2.12; F5 1.68 -1.17 2.09; N6 2.11 2.08 1.71; H7 1.86 2.79 2.42; Hf(s) 1.87 -1.26 -0.09; Hf(s) -1.25 -2.25 -0.03; Hf(s) 0.82 1.89 0.03; Hf(s) -2.29 0.83 -0.03; N(s) -0.19 -0.20 0.03; Hf(s) 3.67 2.72 0.15"}}, "run_times": ["a search for a fragment's poses with the learned potential PET-MAD (87 atoms): 562 s on 16 vCPUs (AMD EPYC).", "a search for a step's saddles with the learned potential PET-MAD (87 atoms): 769 s on 16 vCPUs (Intel Xeon).", "rev-vdW-DF2 search for a saddle and its ends in our DFT code, with the learned potential PET-MAD choosing the steps (87 atoms): 612 s on 16 vCPUs (AMD EPYC).", "rev-vdW-DF2 relaxation of a slab in our DFT code (80 atoms): 41 s on 16 vCPUs (AMD EPYC).", "rev-vdW-DF2 single point on a slab in our DFT code, with a search for lower electronic states, 3 runs (80 to 87 atoms): 50 to 641 s each on 16 vCPUs (AMD EPYC, Intel Xeon).", "r²SCAN+rVV10 single point on a slab in our DFT code, with a search for lower electronic states, 2 runs (80 to 87 atoms): 185 to 316 s each on 16 vCPUs (AMD EPYC, Intel Xeon).", "optB88-vdW single point on a slab in our DFT code, with a search for lower electronic states, 2 runs (80 to 87 atoms): 68 to 85 s each on 16 vCPUs (AMD EPYC).", "RPBE single point on a slab in our DFT code, with a search for lower electronic states, 2 runs (80 to 87 atoms): 60 to 158 s each on 16 vCPUs (AMD EPYC, Intel Xeon).", "searches for saddles and their ends with a learned potential, and not DFT (87 atoms): 23 s on one shared H100.", "rev-vdW-DF2 force constants of an adsorbate by finite differences in our DFT code, 2 runs (87 atoms): 333 to 591 s each on 16 vCPUs (AMD EPYC)."]}